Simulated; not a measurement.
{"formula": "Li2CrSnF6", "space_group": "P1", "property": "refractive index and optical absorption", "method": {"name": "r²SCAN+U by independent particles, moved to HSE06's gap, without excitons, local fields, phonons or spin–orbit coupling", "program": "dft", "known_error": "We have no test on magnets, and in our tests on 54 other crystals with direct gaps over 1.2 eV, it missed the refractive index measured below the gap by 3% on average."}, "notes": ["In a magnet one shift for all transitions is crude, and those within an ion's own shell, which colour many such crystals, are missing.", "The onsets share the error of HSE06's gap. In our tests on 44 magnetic insulators of 3d metals, HSE06 missed the measured gap, mostly an edge of absorption, by 0.7 eV on average, and was usually too wide.", "The remaining notes are on the crystal's structure and ground state.", "In our tests on five chlorides and bromides, the gap in r²SCAN with a U was up to 1.5 eV too narrow. We have tested no fluoride, whose gap may be several eV too narrow.", "r²SCAN+U can choose the wrong magnetic order, or give one to a crystal that really has none."], "caution": "The crystal's structure or ground state is in some doubt; see the notes after the results.", "structure": {"cell": {"a": 5.295, "b": 5.508, "c": 5.358, "alpha": 113.29, "beta": 90.14, "gamma": 112.15}, "sites": [["Li", "1a", 0, 0, 0], ["Li", "1a", 0.5379, 0.0152, 0.5027], ["Cr", "1a", 0.8305, 0.5947, 0.3717], ["Sn", "1a", 0.2965, 0.5758, 0.8244], ["F", "1a", 0.0192, 0.3761, 0.1204], ["F", "1a", 0.2306, -0.1118, 0.6948], ["F", "1a", 0.2927, 0.9248, 0.1793], ["F", "1a", 0.702, 0.8449, 0.6695], ["F", "1a", 0.7326, 0.779, 0.1562], ["F", "1a", 0.819, 0.3851, 0.6032]], "relaxed_in": "r²SCAN+U (U = 1 eV on Cr)", "starting_structure": "a calculated one from the Alexandria database"}, "values": {"refractive_index_at_long_wavelengths": 1.61, "electronic_permittivity": 2.59, "refractive_index_at_589_nm": 1.64, "refractive_index_at_589_nm_by_polarisation": {"at 29° from b": 1.61, "at 40° from c": 1.64, "at 40° from a": 1.65}, "birefringence_at_long_wavelengths": 0.033, "birefringence_at_589_nm": 0.039, "abbe_number": 33, "onset_of_direct_absorption_at_1_per_μm_eV": 4.09, "onset_above_band_gap_eV": 0.08, "onset_of_direct_absorption_at_10_per_μm_eV": 5.83, "direct_absorption_at_589_nm_per_μm": 0, "efficiency_of_an_ideal_solar_cell_0.5_μm_thick_by_direct_absorption_percent": 0.0}, "ground_state": {"method": "r²SCAN+U", "program": "dft", "energy_above_hull_meV_per_atom": 119, "magnetic_order": "antiferromagnetic"}, "notes_on_the_results": {"notes": ["Every transition is moved up by 1.18 eV, which makes the least direct gap 4.02 eV, as in HSE06. That is also its band gap, to within 0.02 eV.", "The transition across r²SCAN+U's least direct gap is forbidden or nearly so: its Kane energy 2|p|²/m is under 0.01 eV. The first transition at that point whose mean Kane energy is 1 eV or more lies 2.22 eV higher.", "Some polarisation reaches 1 per μm at 4.06 eV, and at 4.77 eV all of them do, a spread of 0.71 eV. The first polarisation lies nearly perpendicular to the bc plane and the last at 26° from b, 79° apart. In between, the strongest absorption falls back to 1.3 per μm, at 4.51 eV.", "Up to 11 eV, the mean ε₂, smoothed by 0.1 eV, has a peak of 2.9 at 6.5 eV.", "The remaining notes are on the crystal's structure and ground state.", "The crystal's relaxation moved far from the starting structure."]}, "run_times": {"this_property": ["HSE06 single point with band energies (20 atoms, 32 k-points, bands at 5 k-points, spin-polarised): 85 s on 16 vCPUs (Intel Xeon).", "r²SCAN+U single point with independent-particle optics (20 atoms, 147 k-points, 144 bands, k·p interpolation between the k-points, spin-polarised): 2.4 min on 16 vCPUs (Intel Xeon).", "r²SCAN+U single point with independent-particle optics (20 atoms, 147 k-points, 1 k-point for the optics, 41 empty bands, spin-polarised): 88 s on 16 vCPUs (Intel Xeon).", "Together these used 85 vCPU-minutes."]}}